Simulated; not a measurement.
{"material": "Pca2₁ ZrO₂(100) on I4/mmm WSi₂(001)", "what": "A dielectric film's permittivity, and the inverse capacitance of its ideal interface, calculated in r²SCAN+rVV10", "check_against_measurements": "The interface capacitance from this method failed its check against measurements, so it is only an ideal, abrupt interface's and shouldn't be taken for a real device's. On six measured capacitors it did worse than guessing, being about 60 m²/F too low for two of amorphous Al₂O₃, for which sapphire stood in, and from 7 too low to 9 too high for the others. The permittivities were far better than guessing, but also missed the bars that were set beforehand: the static one through a few crystals with soft modes, and the electronic one narrowly.", "cell": {"method": "Both lattices are from r²SCAN+rVV10 in VASP, and the electrode is strained to fit the film. This is the pair's smallest fit, whose faces needn't be those that would grow. The learned potential PET-MAD, with D3's dispersion, relaxed 32 placings and chose the endings and how the two lie. r²SCAN+rVV10 in our DFT code then relaxed the stack to 0.01 eV/Å, within any symmetry that it nearly had, and with the electrode's last 3 Å held where that potential left it. The DFT runs have no spin. It wasn't searched for unstable modes, and nothing tests whether the two would react.", "film": {"bulk_lattice_lengths_A": [5.272, 5.064, 5.085], "atoms": 108, "thickness_between_outer_atoms_A": 23.1, "plane_at_the_interface_before_relaxing": "2 O"}, "electrode": {"bulk_lattice_lengths_A": [3.204, 3.204, 7.795], "atoms": 45, "thickness_between_outer_atoms_A": 10.4, "plane_at_the_interface_before_relaxing": "5 Si", "strain_in_the_plane": "+0.4% and −0.0%"}, "shortest_distance_across": "1.68 Å, from the electrode's Si to the film's O"}, "definitions": "The permittivity is along the film's normal. For a film of thickness t, 1/C per area is t/(ε ε₀) plus this one interface's inverse capacitance, and a capacitor's other interface adds its own. t counts from where the film would begin if all its atoms had the density of its middle, and each Å by which that plane is moved into the film adds 11.29/ε m²/F. A negative value only means that the film acts thinner than t. The added oxide thickness is the same quantity in Å of SiO₂. The electrode's imperfect screening is included. A small part of that, the Fermi level's rise within its bands, was worked out from its levels outside the program. Here t counts from 1.03 Å above the electrode's highest atom. Our DFT code's own output counts t from the input's dielectric_boundary, midway between the two sides, and lacks that small part, so it prints another value.", "with_relaxed_ions": {"method": "r²SCAN+rVV10, on 4×4 k-points with 0.15 eV of Gaussian smearing. A charged sheet over the film draws in 3×10¹² holes per cm², and the values come from a straight line through the potential's change in the film. The ions relax in its field, at 0 K, with the film free along its normal and in shear but clamped in its plane. Constant forces cancel those that the first relaxation left. Electrons were tried first, with frozen ions, and gave no value.", "program": "Our DFT code (PAW, 500 eV)", "known_error": "The permittivity was a median of 4% from measurements at room temperature, on 39 crystals, but four of the five measured above 30 came out 18 to 110% too high. The inverse capacitance failed its check, and in trials on about 40 stacks a thicker film, a tighter relaxation or an electrode's finer k-mesh moved it by up to 0.8 m²/F, but for one that then fell into another structure.", "warnings": ["Some of these results are doubtful; see the notes after them."], "errors_from_the_lines_bend_and_any_leak_alone": {"permittivity": 0.3, "inverse_capacitance_m2_per_F": 0.1}, "static_permittivity": 20.9, "inverse_interface_capacitance_m2_per_F": 0.3, "added_oxide_thickness_A": 0.1, "notes_on_the_results": {"warnings": ["The gate stack's results may be far off because 1.3% of the carriers leaked into the film. Try fewer carriers or a smaller smearing width. If the film atoms closest to the channel are conducting, move dielectric_boundary past them.", "The gate stack's results may be inaccurate because the permittivity varies by 1.5% near the middle of the film. Use a thicker film of one material."]}}, "with_frozen_ions": {"method": "r²SCAN+rVV10, on 4×4 k-points with 0.15 eV of Gaussian smearing. A charged sheet over the film draws in 3×10¹² holes per cm², and the values come from a straight line through the potential's change in the film. The ions are frozen. Electrons were tried first, with frozen ions, and gave no value.", "program": "Our DFT code (PAW, 500 eV)", "known_error": "The permittivity was 5% too high on average, against 36 measured crystals. This inverse capacitance wasn't compared with measurements. A k-mesh twice as fine moved it by up to 0.3 m²/F on ten electrodes. VASP repeated it within 0.5 on five of the six stacks that had a value in both codes.", "warnings": ["Some of these results are doubtful; see the notes after them."], "errors_from_the_lines_bend_and_any_leak_alone": {"permittivity": 0.03, "inverse_capacitance_m2_per_F": 0.2}, "electronic_permittivity": 4.9, "inverse_interface_capacitance_m2_per_F": -1.8, "added_oxide_thickness_A": -0.6, "notes_on_the_results": {"warnings": ["The gate stack's results may be far off because 1.7% of the carriers leaked into the film. Try fewer carriers or a smaller smearing width. If the film atoms closest to the channel are conducting, move dielectric_boundary past them."]}}, "bulk_crystal": {"method": "The dielectric response of the film's bulk crystal in r²SCAN+rVV10, along the film's normal, at 0 K and in a fixed cell", "program": "our DFT code", "known_error": "Against measurements, the electronic value was 5% too high on average (41 crystals). The static one was a median of 5% off (43), but up to 60% too high where a mode is soft, and over three times too high in rutile.", "pressure_at_this_lattice_GPa": -0.3, "static_permittivity": 21.5, "electronic_permittivity": 4.96}, "structure": {"about": "As relaxed above. The first 108 atoms are the film's.", "cell_in_the_plane_A": [[5.064, 5.085], [-5.064, 5.085]], "symbols": "O O Zr Zr O O O O Zr Zr O O O O Zr Zr O O O O Zr Zr O O O O Zr Zr O O O O Zr Zr O O O O Zr Zr O O O O Zr Zr O O O O Zr Zr O O O O Zr Zr O O O O Zr Zr O O O O Zr Zr O O O O Zr Zr O O O O Zr Zr O O O O Zr Zr O O O O Zr Zr O O O O Zr Zr O O O O Zr Zr O O Si W Si Si W Si Si W Si Si W Si Si W Si Si W Si Si W Si Si W Si Si W Si Si W Si Si W Si Si W Si Si W Si Si W Si Si W Si", "positions_A": "-0.08 8.98 40.96; -2.66 6.29 40.79; 1.11 2.62 40.03; -1.34 5.10 39.87; 2.61 3.57 39.15; -0.02 1.33 38.93; -0.01 3.87 38.36; -2.42 6.04 38.07; -1.33 7.69 37.42; -3.97 5.13 37.15; 2.12 3.42 36.52; -0.27 6.41 36.15; -0.28 8.95 35.78; -2.95 5.93 35.37; 1.07 2.61 34.78; -1.31 5.14 34.48; 2.73 3.36 33.89; 0.05 1.32 33.45; 0.06 3.86 33.17; -2.33 5.89 32.71; -1.31 7.69 32.14; -4.00 5.14 31.83; 2.07 3.33 31.27; -0.30 6.40 30.79; -0.31 8.95 30.55; -2.99 5.87 30.06; 1.06 2.60 29.50; -1.31 5.14 29.19; 2.75 3.33 28.64; 0.06 1.32 28.14; 0.06 3.86 27.91; -2.32 5.87 27.43; -1.31 7.68 26.87; -4.01 5.15 26.55; 2.07 3.33 26.00; -0.30 6.40 25.53; -0.30 8.95 25.26; -3.00 5.90 24.80; 1.07 2.60 24.21; -1.33 5.14 23.92; 2.74 3.38 23.36; 0.06 1.33 22.85; 0.03 3.86 22.61; -2.36 5.89 22.19; -1.30 7.65 21.59; -4.00 5.14 21.22; 2.09 3.36 20.77; -0.14 6.48 20.43; -0.36 8.94 19.82; -2.83 6.02 19.65; 1.18 2.70 19.07; -1.89 4.51 18.68; 2.36 3.89 17.84; 0.58 1.22 17.82; -0.08 3.90 40.96; 2.40 6.29 40.79; 1.11 7.70 40.03; 3.72 5.10 39.87; -2.45 3.57 39.15; -0.02 6.42 38.93; -0.01 8.95 38.36; 2.64 6.04 38.07; -1.33 2.60 37.42; 1.09 5.13 37.15; -2.94 3.42 36.52; -0.27 1.32 36.15; -0.28 3.86 35.78; 2.11 5.93 35.37; 1.07 7.69 34.78; 3.75 5.14 34.48; -2.33 3.36 33.89; 0.05 6.40 33.45; 0.06 8.94 33.17; 2.74 5.89 32.71; -1.31 2.60 32.14; 1.06 5.14 31.83; -2.99 3.33 31.26; -0.30 1.32 30.79; -0.31 3.86 30.55; 2.07 5.87 30.06; 1.06 7.68 29.50; 3.76 5.14 29.19; -2.32 3.33 28.63; 0.06 6.40 28.15; 0.06 8.95 27.91; 2.75 5.88 27.42; -1.30 2.60 26.86; 1.07 5.14 26.55; -2.97 3.35 25.97; -0.31 1.32 25.50; -0.30 3.85 25.26; 2.09 5.89 24.79; 1.06 7.68 24.23; 3.77 5.16 23.90; -2.37 3.36 23.26; 0.03 6.39 22.95; 0.07 8.94 22.57; 2.74 5.97 22.17; -1.31 2.62 21.56; 1.10 5.16 21.32; -2.88 3.46 20.38; -0.26 1.35 20.24; -0.31 3.88 19.91; 2.08 5.77 19.54; 0.84 7.29 18.80; 3.88 5.29 18.53; -2.02 2.42 18.00; -0.61 5.92 17.92; -1.93 2.44 6.00; -2.95 4.48 7.27; -1.94 2.44 8.52; -2.95 4.47 9.83; -1.94 2.44 11.14; -2.95 4.47 12.43; -1.92 2.44 13.73; -2.88 4.51 15.10; -1.92 2.44 16.28; 1.11 1.42 6.00; 0.09 3.46 7.27; 1.10 1.42 8.52; 0.10 3.45 9.83; 1.10 1.41 11.13; 0.09 3.45 12.42; 1.11 1.42 13.70; 0.10 3.44 15.02; 0.98 1.36 16.19; 2.12 4.48 6.00; 1.10 6.51 7.27; 2.12 4.47 8.52; 1.10 6.51 9.83; 2.11 4.47 11.12; 1.11 6.52 12.42; 2.10 4.48 13.71; 1.12 6.56 15.03; 2.08 4.41 16.23; 0.09 8.54 6.00; 4.14 5.49 7.27; 0.09 8.54 8.52; 4.14 5.49 9.83; 0.10 8.55 11.14; 4.14 5.48 12.42; 0.08 8.54 13.79; 4.08 5.45 15.04; 0.21 8.66 16.43; -0.92 5.49 6.00; -1.94 7.53 7.27; -0.92 5.49 8.52; -1.93 7.53 9.83; -0.92 5.49 11.13; -1.93 7.53 12.42; -0.90 5.49 13.72; -1.96 7.50 14.94; -0.79 5.55 16.24"}, "run_times": ["structure search with the learned potential PET-MAD and D3 (153 atoms): 402 s on 16 vCPUs (AMD EPYC).", "r²SCAN+rVV10 relaxation of the stack in our DFT code (153 atoms): 680 s on 32 vCPUs (AMD EPYC).", "r²SCAN+rVV10 gating of the stack with frozen ions in our DFT code, 2 runs (153 atoms): 459 to 551 s each on 32 vCPUs (AMD EPYC).", "r²SCAN+rVV10 gating of the stack with relaxed ions in our DFT code (153 atoms): 2,301 s on 60 vCPUs (Intel Xeon).", "r²SCAN+rVV10 dielectric response of the bulk crystal in our DFT code (12 atoms): 41 s on 16 vCPUs (AMD EPYC)."]}